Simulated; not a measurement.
{"formula": "Ti2TaZn", "space_group": "P4/mmm", "property": "magnetic ground state among collinear orders", "method": {"name": "r²SCAN", "program": "dft", "known_error": "On metals with no moment on V to Ni or in an f shell in our tests, it told rightly whether a magnet has a net moment or is an antiferromagnet in 4 of 7, gave moments to 7 of 18 that have no magnetic order, and made weak magnets' moments several times too large. Its competing phases and elements may have used any of our builds. Put on one zero, their energies agreed within 0.13 meV per atom in nine of ten, but about one magnetic run in fifty ended in another state."}, "notes": ["The moments are spins alone, and a site's is that within a sphere whose radius is about 0.4 of its atom's shortest bond.", "The values with spin–orbit coupling rest on a further run, with no atom moved and the spins started along c. All the others leave it out.", "The polarisation is averaged over about 0.1 eV.", "r²SCAN can give a metal moments that are too large, or that the real one lacks, and can choose the wrong order."], "caution": "Some of these results are doubtful; see the notes after them.", "values": {"magnetic_order": "ferromagnetic", "kind_of_order_is_decided_in_this_method": false, "net_moment_μB_per_formula_unit": 1.43, "magnetisation_T": 0.25, "site_moments_μB": {"Ti": 0.63, "Ta": -0.12}, "spin_polarisation_at_fermi_level_percent": 20, "with_spin_orbit": {"sizes_of_spin_moments_μB": {"Ti": 0.64}, "net_spin_moment_μB_per_formula_unit": 1.48}, "without_it_on_the_same_k_points": {"sizes_of_spin_moments_μB": {"Ti": 0.63}, "net_spin_moment_μB_per_formula_unit": 1.45}, "list_of_orders": [{"order": "parallel spins", "energy_meV_per_magnetic_atom": 0}, {"order": "spins opposed in none of the Ti–Ti pairs at 2.79 Å, none at 3.98 Å and all at 4.58 Å", "energy_meV_per_magnetic_atom": 3.1}, {"order": "spins opposed in none of the Ti–Ti pairs at 2.79 Å, all at 3.98 Å and all at 4.58 Å", "energy_meV_per_magnetic_atom": 3.2}, {"order": "spins opposed in none of the Ti–Ti pairs at 2.79 Å, all at 3.98 Å and none at 4.58 Å", "energy_meV_per_magnetic_atom": 7.1}]}, "structure": {"cell": {"a": 2.786, "c": 8.583}, "sites": [["Ti", "2g", 0, 0, 0.2673], ["Ta", "1c", 0.5, 0.5, 0], ["Zn", "1d", 0.5, 0.5, 0.5]], "relaxed_in": "r²SCAN", "starting_structure": "a calculated one from the Alexandria database"}, "ground_state": {"method": "r²SCAN", "program": "dft", "energy_above_hull_meV_per_atom": 58}, "notes_on_the_results": {"notes": ["By their coarse meshes of k-points, the list's energies can be several meV off.", "The crystal's relaxation began in space group C2/m with 4 atoms in the primitive cell, and ended within 0.03 Å of the higher symmetry of space group P4/mmm.", "The magnetic order is undecided, since the lowest states are too close to rank with confidence. One of them has opposed spins and no net moment, and the values are for another.", "This is the lowest state found from 19 collinear starts. The list's distances and energies, per Ti, are from rougher runs with fewer k-points, on the structure relaxed from parallel spins. With the two compared states relaxed and with the full k-points, the best other state (spins opposed in half of the pairs at 2.79 Å, all at 3.98 Å and none at 4.58 Å) lies 1.2 meV per Ti higher. The list leaves out further states, from +8.3 up.", "The best other state, which lay at +13.6 meV per Ti in the rougher runs, has relaxed into a structure that differs from the ground state's by a strain of up to 2.3%. A start with parallel spins that is relaxed from there reaches no clearly lower form."]}}